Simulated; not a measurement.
{"formula": "HoTeI", "space_group": "Pmmn", "property": "relaxed structure and formation energy", "method": {"name": "r²SCAN+rVV10", "program": "our DFT code", "known_error": "On layered crystals in our tests, it missed measured formation enthalpies by 0.08 eV per atom and volumes by 1.9% on average. Its competing phases and elements may have used any of our builds. Put on one zero, their energies agreed within 0.13 meV per atom in nine of ten, but about one magnetic run in fifty ended in another state."}, "notes": ["A learned potential took the relaxation's first steps, and DFT finished it. No distortion of lower symmetry was looked for, except any that an order of spins or orbitals brings, so the crystal may be unstable against one.", "The values with spin–orbit coupling rest on a further run, with no atom moved. All the others leave it out. In our tests on six compounds, our DFT code and VASP differed by 0.01 eV per atom on average in the coupling's effect on the formation energy.", "The hull is built from a list of measured and predicted phases of these elements, in the same method. Most of those were relaxed by a learned potential and then loosely by DFT, which in a few left the potential's cell as it was.", "Ho is calculated as trivalent, with its 4f electrons held in the core, so their moment and levels are left out. Its PAW file is pslibrary's, regenerated with an added f projector that was set by agreement with VASP.", "Holding 4f in the core leaves false steps in formation energy from one lanthanide to the next. The energy above the hull mostly cancels these steps. A frozen 4f shell overstates the lanthanides' contraction. In our r²SCAN tests against measured cells, insulators' volumes were typically 2% too large with Pr or Nd and 1 to 2% too small with Dy to Tm, against 0.5% too large with Y, La or Lu.", "The gap in r²SCAN+rVV10 is typically 20 to 30% too narrow, by our tests.", "With spin–orbit coupling a gap in r²SCAN+rVV10 is usually too narrow, so it needn't be nearer the real one than the gap without.", "Its values with spin–orbit coupling are our DFT code's without it, plus the changes that VASP finds in r²SCAN, since our DFT code can't add it with our PAW files that hold 4f electrons in the core."], "caution": "Some of these results are doubtful; see the notes after them.", "structure": {"origin_choice": 2, "cell": {"a": 4.289, "b": 6.056, "c": 8.628}, "sites": [["Ho", "2a", 0.25, 0.25, 0.1337], ["Te", "2b", 0.25, 0.75, 0.1185], ["I", "2b", 0.25, 0.75, 0.6211]], "relaxed_in": "r²SCAN+rVV10", "before_relaxation": {"source": "a calculated one, made by putting other elements into a structure from the Materials Project or the Crystallography Open Database and relaxing it with the learned potential PET-OMat", "space_group": "Pmmn", "origin_choice": 2, "cell": {"a": 4.33, "b": 6.097, "c": 10.33}, "sites": [["Ho", "2a", 0.25, 0.25, 0.1154], ["Te", "2b", 0.25, 0.75, 0.0963], ["I", "2b", 0.25, 0.75, 0.678]]}}, "values": {"formation_energy_eV_per_atom": -1.635, "energy_above_hull_meV_per_atom": 4, "band_gap_eV": 1.63, "gap_is_direct": false, "least_direct_gap_eV": 1.64, "density_g_per_cm3": 6.22, "volume_Å3_per_atom": 37.35, "magnetic_order_without_4f_moments": "none", "formation_energy_with_spin_orbit_eV_per_atom": -1.615, "band_gap_with_spin_orbit_eV": 1.38, "least_direct_gap_with_spin_orbit_eV": 1.39, "dimensions_of_bonding": 2, "is_polar": false, "nearest_neighbours_Å": {"Ho–I": 3.01, "Ho–Te": 3.03}, "neighbours": {"Ho": "2 I at 3.01 Å and 4 Te (2 at 3.03 and 2 at 3.05 Å) [HoI₂Te₄ octahedron]", "Te": "4 Ho (2 at 3.03 and 2 at 3.05 Å)", "I": "2 Ho at 3.01 Å (91° apart)"}, "lowest_mixture_of_other_formulas": [{"formula": "Ho2Te3", "space_group": "Fddd", "share_of_atoms": 0.556, "formation_energy_eV_per_atom": -1.662, "structure_is_from": "the Materials Project"}, {"formula": "HoI3", "space_group": "R-3", "share_of_atoms": 0.444, "formation_energy_eV_per_atom": -1.611, "structure_is_by_analogy": true}], "energy_above_that_mixture_meV_per_atom": 4}, "notes_on_the_results": {"notes": ["The crystal's relaxation moved far from the starting structure.", "Through its 4 Te and 2 I, Ho shares edges with 6 Ho, and corners with 2 Ho (Ho–Te–Ho 175°).", "The strongest bonds, judged by their lengths, form layers, and the shortest contact between those is I–I at 4.26 Å.", "The formation energy is relative to hcp Ho (taken without spin, though weak 5d moments would lower that metal by about 20 meV per atom in r²SCAN with 4f frozen), trigonal Te and solid I₂.", "No moments survive from a start with parallel spins.", "The band gap is indirect, from Γ to the zone-boundary point k = (0.5, 0, 0). The least direct gap lies at Γ. Here k is in the reciprocal axes of the conventional cell.", "In VASP's r²SCAN, the gap with spin–orbit coupling is 1.42 eV, against 1.67 eV without it. Its band edges weren't searched for again with spin–orbit coupling, so its gap with that may be too wide."]}, "run_times": {"relaxation_and_ground_state": ["Our DFT code, r²SCAN+rVV10 single point (6 atoms, 36 k-points, spin-polarised): 12 s on 4 vCPUs (Intel Xeon).", "Our DFT code, r²SCAN+rVV10 relaxation, 2 runs (6 atoms): 25 s (54 k-points, 4 steps) and 29 s (36 k-points, 8 steps) on 4 vCPUs.", "Our DFT code, r²SCAN+rVV10 relaxation (6 atoms, 180 k-points, 4 steps): 9 s on 16 vCPUs (Intel Xeon).", "Our DFT code, r²SCAN+rVV10 single point with band energies, 2 runs (6 atoms, 54 k-points): 14 s (bands at 21 k-points) and 17 s (bands at 70 k-points) on 4 vCPUs (Intel Xeon)."]}}